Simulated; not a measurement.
{"formula": "Y3RuRh2", "space_group": "Cmmm", "property": "electric field gradients and quadrupole couplings", "method": {"name": "r²SCAN", "program": "dft", "known_error": "In our tests on 74 crystals, 83 quadrupole couplings of various elements lay typically 10% from the measured ones, and within 25% four times in five, though small ones can be far off."}, "caution": "Some of these results are doubtful; see the notes after them.", "values": {"sites": null}, "structure": {"cell": {"a": 4.818, "b": 14.451, "c": 6.812}, "sites": [["Y", "4k", 0, 0, 0.2481], ["Y", "8n", 0, 0.3325, 0.2475], ["Ru", "4i", 0, 0.1664, 0], ["Rh", "2b", 0.5, 0, 0], ["Rh", "2c", 0.5, 0, 0.5], ["Rh", "4j", 0, 0.1659, 0.5]], "relaxed_in": "r²SCAN", "starting_structure": "a calculated one from the Alexandria database"}, "ground_state": {"method": "r²SCAN", "program": "dft", "energy_above_hull_meV_per_atom": 0, "magnetic_order": "none"}, "notes_on_the_results": {"notes": ["The gradients are for atoms at rest. Vzz is the tensor's principal value of largest size, in 10²¹ V/m², and η its asymmetry. C_Q is the size of eQVzz/h, for ¹⁰¹Ru, which has spin 5/2 and Q = +460 mb (Stone, IAEA, INDC(NDS)-0833, 2021). A site's number counts its element's sites in the structure's order. None is given as a value, since a gradient at Ru didn't settle.", "The gradient at Ru didn't settle, since its Vzz of about +0.82 changes by 0.24 on a coarser mesh of k-points.", "Vzz at other sites: Y1 +0.46, Y2 +0.23 (with η = 0.96, so of unsure sign), Rh1 +2.80, Rh2 +0.54, Rh3 −2.45. Vzz at Y and Rh2 is unsure, since it changes much with the k-points.", "At another element's site that isn't called unsure, a coarser mesh of k-points may change the gradient by up to a quarter, or by 0.04 × 10²¹ V/m² where it is small."]}, "run_times": {"this_property": ["r²SCAN single point with electric field gradients, 2 runs (12 atoms): 11 s (420 k-points) and 21 s (900 k-points) on 16 vCPUs (AMD EPYC)."]}}